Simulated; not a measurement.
{"formula": "ZrNi9Zn2", "space_group": "P4/mmm", "property": "magnetic ground state among collinear orders", "method": {"name": "r²SCAN", "program": "dft", "known_error": "On metals of V to Ni other than oxides and halides in our tests, it told rightly whether a magnet has a net moment or is an antiferromagnet in 82 of 96, made strong magnets' net moments 14% too large on average, and gave moments to 13 of 22 that have no magnetic order. Its competing phases and elements may have used any of our builds. Put on one zero, their energies agreed within 0.13 meV per atom in nine of ten, but about one magnetic run in fifty ended in another state."}, "notes": ["The moments are spins alone, and a site's is that within a sphere whose radius is about 0.4 of its atom's shortest bond.", "A label such as Ni1 counts that element's sites, in the structure's order.", "Moments that are too large can reverse the polarisation's sign, as they do in iron.", "In our tests r²SCAN made most magnetic metals' net moments too large, a few by over half. A weak moment can be several times too large, and even a large one may not be real."], "caution": "Some of these results are doubtful; see the notes after them.", "structure": {"cell": {"a": 3.63, "c": 10.586}, "sites": [["Zr", "1a", 0, 0, 0], ["Ni", "1c", 0.5, 0.5, 0], ["Ni", "2e", 0, 0.5, 0.5], ["Ni", "2h", 0.5, 0.5, 0.3382], ["Ni", "4i", 0, 0.5, 0.1797], ["Zn", "2g", 0, 0, 0.3409]], "relaxed_in": "r²SCAN", "starting_structure": "a calculated one from the Alexandria database"}, "values": {"magnetic_order": "ferromagnetic", "kind_of_order_is_decided_in_this_method": false, "net_moment_μB_per_formula_unit": 2.79, "magnetisation_T": 0.23, "site_moments_μB": {"Zr": -0.07, "Ni1": 0.05, "Ni2": 0.52, "Ni3": 0.55, "Ni4": 0.28}, "spin_polarisation_at_fermi_level_percent": -66, "list_of_orders": [{"order": "parallel spins", "energy_meV_per_magnetic_atom": 0}, {"order": "spins opposed in none of the Ni2–Ni3 pairs at 2.50 Å, none of the Ni2–Ni4 pairs at 3.39 Å, none of the Ni3–Ni3 pairs at 3.43 Å, all of the Ni4–Ni4 pairs at 3.80 Å and all of the Ni3–Ni3 pairs at 7.16 Å", "energy_meV_per_magnetic_atom": 1.5}, {"order": "spins opposed in all of the Ni3–Ni3 pairs at 3.43 Å, all of the Ni4–Ni4 pairs at 3.80 Å and all of the Ni3–Ni3 pairs at 7.16 Å (0.3 to 0.6 μB on only 3/4 of the Ni)", "energy_meV_per_magnetic_atom": 18.0}]}, "ground_state": {"method": "r²SCAN", "program": "dft", "energy_above_hull_meV_per_atom": 35}, "notes_on_the_results": {"notes": ["By their coarse meshes of k-points, the list's energies can be several meV off.", "The polarisation is averaged over about 0.1 eV, and is negative since it favours the minority spin.", "The magnetic order is undecided, since the lowest states are too close to rank with confidence. One of them has opposed spins and no net moment, and the values are for another.", "This is the lowest state found from 59 collinear starts. The list's distances and energies, per magnetic atom, are from rougher runs with fewer k-points, on the structure relaxed from parallel spins. With the full k-points, and relaxed only where that promised a gain, the best other state lies 1.4 meV per magnetic atom higher. The list leaves out further states, from +32 up. The atoms that count as magnetic here are 8/9 of the Ni."]}}